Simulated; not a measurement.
{"formula": "PbPdTeO6", "space_group": "P-31c", "property": "relaxed structure and formation energy", "method": {"name": "r²SCAN", "program": "dft", "known_error": "On oxides and halides in our tests, it missed measured formation enthalpies by 0.07 eV per atom and volumes by 1% on average. Its competing phases and elements may have used any of our builds. Put on one zero, their energies agreed within 0.13 meV per atom in nine of ten, but about one magnetic run in fifty ended in another state."}, "notes": ["A learned potential took the relaxation's first steps, and DFT finished it. No distortion of lower symmetry was looked for, except any that an order of spins or orbitals brings, so the crystal may be unstable against one.", "The values with spin–orbit coupling rest on a further run, with no atom moved. All the others leave it out. In our tests on four compounds of Pb, formation energies lay 0.12 eV per atom below measured enthalpies on average without the coupling, and 0.03 below with it.", "The hull is built from a list of measured and predicted phases of these elements, in the same method. Most of those were relaxed by a learned potential and then loosely by DFT, which in a few left the potential's cell as it was.", "In our tests the cohesive energies of 22 transition metals missed by 0.4 eV per atom on average, and a compound carries its elements' errors in proportion.", "Without spin–orbit coupling, which lowers free atoms of Tl, Pb, Bi and Po, the cohesive energy is too high.", "Our list of phases has no other structure of this formula, so none was compared.", "In our tests on compounds of Rh, Ir, Pd, Pt or Au with oxygen or a halogen, the gap in r²SCAN was typically 30 to 50% narrower than HSE06's, which may itself be too wide."], "structure": {"cell": {"a": 5.213, "c": 10.856}, "sites": [["Pb", "2b", 0, 0, 0], ["Pd", "2c", "1/3", "2/3", 0.25], ["Te", "2d", "2/3", "1/3", 0.25], ["O", "12i", 0.0087, 0.3758, 0.6499]], "relaxed_in": "r²SCAN", "before_relaxation": {"source": "a calculated one from the Alexandria database", "space_group": "P-31c", "cell": {"a": 5.295, "c": 10.889}, "sites": [["Pb", "2b", 0, 0, 0], ["Pd", "2c", "1/3", "2/3", 0.25], ["Te", "2d", "2/3", "1/3", 0.25], ["O", "12i", 0.0093, 0.3772, 0.6483]]}}, "values": {"formation_energy_eV_per_atom": -0.995, "energy_above_hull_meV_per_atom": 0, "cohesive_energy_eV_per_atom": 3.91, "band_gap_eV": 1.54, "gap_is_direct": false, "least_direct_gap_eV": 1.74, "density_g_per_cm3": 6.98, "volume_Å3_per_atom": 14.19, "magnetic_order": "none", "formation_energy_with_spin_orbit_eV_per_atom": -0.949, "band_gap_with_spin_orbit_eV": 1.51, "least_direct_gap_with_spin_orbit_eV": 1.7, "dimensions_of_bonding": 3, "is_polar": false, "nearest_neighbours_Å": {"Te–O": 1.94, "Pd–O": 2.0, "Pb–O": 2.53}, "neighbours": {"Pb": "6 O at 2.53 Å [PbO₆ octahedron, angles 83 to 97°]", "Pd": "6 O at 2.00 Å [PdO₆ octahedron, angles 79 to 95°]", "Te": "6 O at 1.94 Å [TeO₆ octahedron, angles 82 to 95°]", "O": "1 Te at 1.94 Å, 1 Pd at 2.00 Å (Te–O–Pd 99°) and 1 Pb at 2.53 Å"}, "lowest_mixture_of_other_formulas": [{"formula": "PbTeO4", "space_group": "C2/c", "share_of_atoms": 0.667, "formation_energy_eV_per_atom": -1.194, "structure_is_from": "OQMD"}, {"formula": "PdO2", "space_group": "Pnnm", "share_of_atoms": 0.333, "formation_energy_eV_per_atom": -0.449, "structure_is_by_analogy": true}], "energy_above_that_mixture_meV_per_atom": -49}, "notes_on_the_results": {"notes": ["Through its 6 O, Pb shares corners with 6 Pd and 6 Te. Through its 6 O, Pd shares edges with 3 Te, and corners with 6 Pb. Through its 6 O, Te shares edges with 3 Pd, and corners with 6 Pb.", "The formation energy is relative to fcc Pb, fcc Pd (ferromagnetic in r²SCAN, unlike the real metal; the moments lower that metal by about 10 meV per Pd atom), trigonal Te and O₂ molecules.", "The relaxed crystal is itself among the listed phases, one from Alexandria.", "No moments survive from a start with parallel spins.", "The band gap is indirect, from Γ to a point near k = (0.28, 0.28, 0.3). The least direct gap lies at a point near k = (0.62, −0.25, 0.25). Here k is in the reciprocal axes of the conventional cell."]}, "run_times": {"relaxation_and_ground_state": ["The learned potential PET-MAD, first guess at the structure, which DFT may not use (18 atoms): 12 s on 4 vCPUs (Intel Xeon).", "r²SCAN single point, 3 runs (18 atoms): from 9 s (32 k-points) to 16 s (196 k-points) on 4 vCPUs (Intel Xeon), summing to 41 s.", "r²SCAN relaxation (18 atoms, 48 k-points, 5 steps): 13 s on 4 vCPUs (Intel Xeon).", "r²SCAN single point with band energies, 3 runs (18 atoms, 48 k-points): from 10 s (bands at 27 k-points) to 20 s (bands at 36 k-points) on 4 vCPUs, summing to 44 s.", "r²SCAN+SOC single point with band energies (18 atoms, 32 k-points, bands at 11 k-points): 6 s on 16 vCPUs (AMD EPYC).", "Together these used 8.9 vCPU-minutes."]}}